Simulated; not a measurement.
{"formula": "KHC5O4S2", "space_group": "P2_1/c", "property": "effective masses", "method": {"name": "r²SCAN+rVV10 without spin–orbit coupling or phonons, as the bare bands' conductivity masses, averaged over each edge's carriers at 300 K", "program": "The DFT code and BoltzTraP2 26.3.1"}, "notes": ["A carrier's mass is the harmonic mean over directions.", "The distance to the next band is the least at one k-point, among the states within 0.1 eV of the edge.", "A density-of-states mass gives the effective density of states at 300 K, and can lie under the conductivity mass where a band isn't parabolic.", "Values are capped at 50 mₑ. A heavier mass is only rough, and the interpolation's noise can make it far too light.", "Coordinates of k are in the reciprocal axes of the conventional cell."], "caution": "Some of these results are doubtful; see the notes after them.", "structure": {"cell": {"a": 8.818, "b": 3.887, "c": 23.551, "beta": 109.1}, "sites": [["K", "4e", 0.0813, 0.0367, 0.1837], ["H", "4e", 0.4665, 0.7478, 0.7952], ["C", "4e", 0.2657, 0.5459, 0.8183], ["C", "4e", 0.3432, 0.0278, 0.6468], ["C", "4e", 0.3906, 0.1012, 0.372], ["C", "4e", 0.4473, 0.6089, 0.1137], ["C", "4e", 0.4942, 0.0804, 0.9739], ["O", "4e", 0.1236, 0.0341, 0.3113], ["O", "4e", 0.1994, 0.5474, 0.1285], ["O", "4e", 0.3074, 0.7413, 0.7827], ["O", "4e", 0.4041, 0.2262, 0.6931], ["S", "4e", 0.3091, 0.2027, 0.9217], ["S", "4e", 0.3377, 0.6848, 0.5472]], "relaxed_in": "r²SCAN+rVV10", "starting_structure": "a measured one from the Crystallography Open Database"}, "values": {"electron_mass_mₑ": 3.8, "electron_masses_by_direction_mₑ": {"along b": 1.4, "along a": 19, "normal to the ab plane": "over 50"}, "electron_density_of_states_mass_mₑ": 5.6, "effective_density_of_conduction_states_at_300_K_per_cm3": 3.3e+20, "conduction_bottom_at": "Γ", "distance_to_the_next_conduction_band_eV": 0.0, "hole_mass_mₑ": 13, "hole_masses_by_direction_mₑ": {"along b": 4.6, "along c": "over 50", "normal to the bc plane": "over 50"}, "hole_density_of_states_mass_mₑ": 10, "effective_density_of_valence_states_at_300_K_per_cm3": 8e+20, "valence_top_at": "zone-boundary point k = (0.5, 0, 0)", "distance_to_the_next_valence_band_eV": 0.0}, "ground_state": {"method": "r²SCAN+rVV10", "program": "dft", "energy_above_hull_meV_per_atom": 195, "magnetic_order": "none"}, "notes_on_the_results": {"notes": ["Electrons, whose edge lies at Γ: 1.41 mₑ along b, 18.9 along a and 54 normal to the ab plane, with a harmonic mean of 3.83. Their density-of-states mass, with all bands and valleys, is 5.55 mₑ. Two bands meet at the edge, to within 5 meV.", "The valence band comes within 0.02 eV of its top at Γ too.", "Holes, whose edge lies at the zone-boundary point k = (0.5, 0, 0): 4.62 mₑ along b, 68 along c and 1100 normal to the bc plane, with a harmonic mean of 12.9. Their band comes within 0.02 eV of that edge at Γ, where the gap counts as direct. Their density-of-states mass, with all bands and valleys, is 10.0 mₑ. At the edge's own wavevector, the next band lies 0.02 eV lower. Among the states within 0.1 eV of the edge, that vertical distance falls to zero.", "The gap of these bands, 0.99 eV, is well under HSE06's with spin–orbit coupling, 1.65, so their edges may be other states than the real ones, or have other shapes.", "The remaining notes are on the crystal's structure and ground state.", "At its size, the gap in r²SCAN+rVV10 is typically 20 to 40% too narrow, by our tests, and can be under half the real one."], "on_the_method": {"known_error": "We have no test on bands as narrow as its electrons' and holes', whose masses depend strongly on the functional, and whose real carriers often hop as small polarons."}}, "run_times": {"this_property": ["r²SCAN+rVV10 single point with band energies, 6 runs (52 atoms, 36 k-points): from 14 s (bands at 2 k-points) to 1.9 min (bands at 320 k-points) on 16 vCPUs (AMD EPYC), summing to 5.9 min.", "BoltzTraP2, band interpolation and Boltzmann transport (52 atoms, 6 bands, 260 irreducible k-points): 3 s on 4 vCPUs (AMD EPYC).", "Together these used 95 vCPU-minutes."]}}